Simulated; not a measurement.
{"formula": "Zn2Si2As3P", "space_group": "C2", "property": "surface energy and band edges", "of": {"face": "(1 1 -1)", "terminations": ["ZnSiAsP, with ZnAs at 1.91 Å beneath it as cut", "SiAs, with ZnAs at 0.10 Å beneath it as cut"]}, "method": {"name": "r²SCAN on a slab, with HSE06 for the band edges that are marked so", "program": "dft", "known_error": "In our tests on ten faces, ionisation energies were on average 0.4 eV off in HSE06 and 0.8 in r²SCAN, and up to 1.1 and 1.7 too low (MgO), and seven faces' affinities 0.3 and 0.4 eV off on average, and up to 0.9 and 1.2; the surface energy is untested."}, "notes": ["The band edges are the crystal's own, and leave out the face's states in the gap, which either side may hold.", "The cut breaks 4.7 Zn–As (2.45 to 2.46 Å), 2.4 Si–As (2.36 Å) and 2.4 Si–P (2.27 Å) bonds per nm², for the two new faces together.", "The slab's two sides differ, so its energy and stress are their means, and any pair of numbers is in the order of the terminations.", "The slab is bare and stoichiometric. A learned potential (PET-OMat) chose its cut and starting positions, from which r²SCAN relaxed it, with its middle held. A reconstruction may have been missed.", "The remaining notes are on the crystal's structure and ground state.", "The gap in r²SCAN is typically 20 to 30% too narrow, by our tests."], "values": {"mean_surface_energy_J_per_m2": 0.81, "ionisation_energy_eV": [5.27, 5.3], "electron_affinity_eV": [3.84, 3.88], "ionisation_energy_hse06_eV": [5.48, 5.53], "electron_affinity_hse06_eV": [3.69, 3.74], "empty_surface_states_below_conduction_bottom_eV": 0.71, "mean_tensile_surface_stress_averaged_over_directions_N_per_m": 0.8, "outer_atoms_move_out_from_slab_middle_A": [{"P": 0.27, "Si": -0.45, "Zn": -0.38, "As": 0.12}, {"Si": -0.49, "As": 0.38}]}, "structure": {"cell": {"a": 12.112, "b": 5.557, "c": 5.537, "beta": 116.85}, "sites": [["Zn", "4c", 0.1212, 0, 0.8621], ["Si", "4c", 0.1232, 0.514, 0.3786], ["As", "2a", 0, 0.2726, 0], ["As", "4c", 0.2499, 0.7599, 0.2611], ["P", "2b", 0, 0.74, 0.5]], "relaxed_in": "r²SCAN", "starting_structure": "a calculated one from the Materials Project", "slab": {"atoms": 40, "thickness_A": 19.6, "surface_cell": {"a": 6.66, "b": 6.69, "gamma": 108.0}}}, "ground_state": {"method": "r²SCAN", "program": "dft", "energy_above_hull_meV_per_atom": 4, "magnetic_order": "none"}, "notes_on_the_results": {"notes": ["Another cut of this face gives 0.82 J/m², as the mean of its two sides."]}, "run_times": {"this_property": ["The learned potential PET-OMat, first guess at the structure, which DFT may not use (8 atoms): 10 s on 4 vCPUs (Intel Xeon).", "The learned potential PET-OMat, screening and relaxations of candidate slabs, 3 runs (at most 128 atoms): from 73 s (1 face) to 4.6 min (15 faces) on 16 vCPUs (AMD EPYC), summing to 7.2 min.", "r²SCAN single point, 24 runs: from 17 s (24 atoms, 12 k-points, cell with vacuum) to 6.1 min (80 atoms, 54 k-points, cell with vacuum) on 16 vCPUs (AMD EPYC), summing to 37 min.", "r²SCAN single point, 6 runs: from 13 s (8 atoms, 84 k-points) to 22 s (24 atoms, 4 k-points, cell with vacuum) on 4 vCPUs (AMD EPYC), summing to 1.8 min.", "r²SCAN relaxation in a fixed cell, 9 runs (cell with vacuum): from 23 s (24 atoms, 9 k-points, 5 steps) to 6.1 min (80 atoms, 24 k-points, 6 steps) on 16 vCPUs (AMD EPYC), summing to 14 min.", "r²SCAN single point with band energies, 3 runs (cell with vacuum): from 51 s (40 atoms, 12 k-points, bands at 20 k-points) to 2.4 min (64 atoms, 18 k-points, bands at 18 k-points) on 16 vCPUs (AMD EPYC), summing to 4.2 min.", "r²SCAN single point with band energies, 2 runs (8 atoms, bands at 1 k-point): 10 s (50 k-points) and 13 s (5×5×5 k-mesh) on 4 vCPUs (AMD EPYC).", "HSE06 single point with band energies (8 atoms, 5×5×5 k-mesh, bands at 3 k-points): 41 s on 16 vCPUs (AMD EPYC).", "HSE06 single point, 4 runs (cell with vacuum): from 2.4 min (24 atoms, 4 k-points) to 70 min (48 atoms, 8 k-points) on 16 vCPUs (AMD EPYC), summing to 91 min.", "Together these used 41 vCPU-hours.", "These runs were for 6 cuts of its faces together."]}}